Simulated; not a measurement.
{"formula": "Ba2MgReO6", "space_group": "Fm-3m", "property": "phonon spectrum", "method": {"name": "harmonic phonons by finite displacements in r²SCAN", "program": "Our DFT code for the forces and phonopy 4.13 for the interpolation, with our own scripts for the force constants and sums", "known_error": "In our tests of r²SCAN, 11 of 136 crystals with a measured structure had an imaginary mode, and in 7 crystals whose lowest mode was at 20i to 73i cm⁻¹, VASP's lay within 9 cm⁻¹ of it."}, "notes": ["The force constants are from frozen waves at 3 distinct wavevectors, on a superlattice that is at least 11 Å across.", "The electrons are smeared by 0.15 eV, which weakens any anomaly that comes from the Fermi surface.", "The zone's boundary is listed only where a wave doubles the cell.", "The k-points can move a metal's low modes far: in our tests a denser mesh raised one by half in one metal, and made a large imaginary one real in another.", "The spectrum is that of this magnetic state, and weak moments that the real metal lacks could hide an instability.", "The dispersion's lines are in the reciprocal axes of the conventional cell, and run from Γ up to the wave that doubles the primitive cell. A point with * is interpolated, which is least sure for the lowest branches, and can make a real mode imaginary.", "A negative frequency is an imaginary one.", "The values leave out spin–orbit coupling.", "The remaining notes are on the crystal's structure and ground state.", "Without a U, r²SCAN can turn an insulating oxide or halide with moments into a metal.", "The magnetic orders were compared without spin–orbit coupling, which is strong on Re, and can change which is lowest.", "r²SCAN can give a metal moments that are too large, or that the real one lacks, and can choose the wrong order."], "caution": "Some of these results are doubtful; see the notes after them.", "structure": {"cell": {"a": 8.084}, "sites": [["Ba", "8c", 0.25, 0.25, 0.25], ["Mg", "4a", 0, 0, 0], ["Re", "4b", 0.5, 0.5, 0.5], ["O", "24e", 0.2616, 0, 0]], "relaxed_in": "r²SCAN", "starting_structure": "a measured one from the Crystallography Open Database"}, "values": {"has_imaginary_modes": true, "most_imaginary_frequency_cm-1": -384, "most_imaginary_at": "X", "highest_frequency_cm-1": 789, "optical_frequencies_at_gamma_cm-1": [121, 121, 121, 138, 138, 138, 159, 159, 159, 294, 294, 294, 300, 300, 300, 323, 323, 323, 347, 347, 347, 405, 405, 597, 597, 597, 789], "frequencies_at_zone_boundary_cm-1": {"X": [-384, 95, 95, 98, 98, 98, 116, 139, 139, 148, 180, 259, 259, 272, 273, 273, 313, 313, 321, 329, 329, 388, 388, 424, 428, 450, 588, 588, 610, 659], "L": [83, 83, 89, 89, 100, 106, 147, 147, 164, 202, 202, 205, 260, 260, 272, 279, 321, 321, 331, 331, 364, 364, 387, 438, 470, 470, 532, 532, 615, 724]}, "dispersion_cm-1": {"(ζ, 0, 0)": {"ζ = 0": [0, 0, 0, 121, 121, 121, 138, 138, 138, 159, 159, 159, 294, 294, 294, 300, 300, 300, 323, 323, 323, 347, 347, 347, 405, 405, 597, 597, 597, 789], "ζ = 1/2*": [68, 68, 83, 111, 112, 112, 134, 141, 141, 144, 172, 208, 208, 280, 288, 288, 304, 304, 309, 324, 324, 373, 373, 378, 381, 523, 552, 601, 601, 731], "ζ = 1": [-384, 95, 95, 98, 98, 98, 116, 139, 139, 148, 180, 259, 259, 272, 273, 273, 313, 313, 321, 329, 329, 388, 388, 424, 428, 450, 588, 588, 610, 659]}, "(ζ, ζ, 0)": {"ζ = 0": [0, 0, 0, 121, 121, 121, 138, 138, 138, 159, 159, 159, 294, 294, 294, 300, 300, 300, 323, 323, 323, 347, 347, 347, 405, 405, 597, 597, 597, 789], "ζ = 1/2*": [-21, 83, 85, 100, 111, 111, 140, 146, 150, 202, 206, 214, 263, 263, 283, 289, 292, 306, 334, 336, 341, 345, 374, 416, 425, 454, 538, 589, 611, 719], "ζ = 1": [-384, 95, 95, 98, 98, 98, 116, 139, 139, 148, 180, 259, 259, 272, 273, 273, 313, 313, 321, 329, 329, 388, 388, 424, 428, 450, 588, 588, 610, 659]}, "(ζ, ζ, ζ)": {"ζ = 0": [0, 0, 0, 121, 121, 121, 138, 138, 138, 159, 159, 159, 294, 294, 294, 300, 300, 300, 323, 323, 323, 347, 347, 347, 405, 405, 597, 597, 597, 789], "ζ = 1/4*": [48, 48, 91, 110, 114, 114, 141, 141, 143, 181, 187, 187, 279, 279, 285, 294, 309, 309, 326, 326, 354, 356, 356, 397, 421, 421, 577, 577, 613, 750], "ζ = 1/2": [83, 83, 89, 89, 100, 106, 147, 147, 164, 202, 202, 205, 260, 260, 272, 279, 321, 321, 331, 331, 364, 364, 387, 438, 470, 470, 532, 532, 615, 724]}}, "density_of_states": {"bin_width_cm-1": 40, "percent_of_modes": [1, 4, 15, 10, 5, 5, 9, 12, 11, 6, 5, 2, 1, 3, 4, 3, 0, 2, 1, 0], "percent_imaginary": 1.9}, "mean_frequency_cm-1": null, "zero_point_energy_meV_per_atom": null, "vibrational_entropy_J_per_K_mol_atoms": null, "isochoric_heat_capacity_J_per_K_mol_atoms": null}, "ground_state": {"method": "r²SCAN", "program": "our DFT code", "energy_above_hull_meV_per_atom": 0, "magnetic_order": "ferromagnetic"}, "notes_on_the_results": {"notes": ["The imaginary modes weren't calculated again with more k-points, although too few can make one where the bands are steep.", "There are imaginary modes at 1 of the 3 wavevectors that were calculated. The lowest calculated mode is 384i cm⁻¹ at X. It has 100% of its kinetic energy on O, and moves the atoms mostly across the wavevector. O moves furthest. So in r²SCAN the crystal would distort at 0 K, but that functional can invent such a mode in a magnetic metal. In our test it gave a stable ferromagnet (hcp Co) a mode of about 250i cm⁻¹ in two codes, where PBEsol has a real one at 266 cm⁻¹.", "The sums over the modes don't count as values, since they need every mode to be real. With every imaginary mode, which is 1.9% of all, taken as a real one of the same size, the sums over the zone give a mean frequency of 292 cm⁻¹, a zero-point energy of 54.4 meV per atom, and at 298 K an entropy of 23.6 and a heat capacity of 20.6 J/(K·mol of atoms). The lowest gap in the spectrum runs from 616 to 659 cm⁻¹.", "It's calculated as a metal, without LO–TO splitting, so if the real crystal has a gap, the top of each band of modes may be too low.", "The forces are those of its calculated ferromagnetic order at 0 K.", "The remaining notes are on the crystal's structure and ground state.", "The Re ions lie on a symmetry axis and, by a rough count from the net moment, may have their d level partly filled. Uniform strains that split it led to no clearly lower state, but no run started from a Jahn–Teller distortion that alternates from ion to ion. So r²SCAN could have missed a gap that needs such a distortion, or an order of the orbitals or charges."]}, "run_times": {"this_property": ["Our DFT code, r²SCAN single point (10 atoms, 864 k-points, spin-polarised): 24 s on 4 vCPUs (Intel Xeon).", "Our DFT code, r²SCAN single point, 12 runs (spin-polarised): from 33 s (10 atoms, 864 k-points) to 4.6 min (20 atoms, 432 k-points) on 16 vCPUs, summing to 26 min.", "phonopy, phonon spectrum and thermal properties from given force constants (10 atoms): 2 s on 4 vCPUs (AMD EPYC).", "phonopy, phonon density of states from given force constants (10 atoms): 1 s on 4 vCPUs (AMD EPYC).", "phonopy, phonon dispersion from given force constants (10 atoms): 1 s on 4 vCPUs (AMD EPYC).", "Together these used 7.0 vCPU-hours."]}}